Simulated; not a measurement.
{"formula": "Cd2Sn2Sb3P", "space_group": "C2", "property": "lattice thermal conductivity", "of": {"temperature_K": 300}, "method": {"name": "the phonons' Boltzmann equation with three-phonon, four-phonon and isotope scattering but none by electrons, and wave-like tunnelling between branches, on forces from r²SCAN+rVV10", "program": "The DFT code, phono3py 4.13 and FourPhonon 1.3, with our own scripts for the force constants", "known_error": "In our test of r²SCAN near 300 K on 44 crystals that are bonded in three dimensions, it lay typically 13% above single crystals' measured values and 50% above polycrystals', and one in ten was off by a factor of 2. None of those was a metal or a magnet, or held hydrogen."}, "notes": ["Sb and P are ordered here on sites with like surroundings, over which a real sample may mix them at random. The conductivity is the ordered model's. Scattering by disorder is left out, so the disordered alloy's may be several times lower, above all where it mixes unlike masses.", "The conductivity is a mean over directions, for the perfect lattice as it is at 0 K, whether or not that survives to this temperature.", "The force constants were fitted to the forces in 178 randomly displaced supercells, without the long-range forces of Born charges, which need a gap.", "The strongest bonds set the cubic forces' share, which says little of a loosely held atom.", "The carriers' medians are weighted by the heat that each mode carries, and that of the free path needn't be the product of the other two. These medians follow whichever modes still carry the heat, so more scattering can raise them.", "Branches are counted from the lowest at each wavevector.", "The phonons' mesh has 1,210 wavevectors, and a listed mode's share of the heat is that of all its equivalent wavevectors together. The modes nearest Γ also stand for the longer waves that the mesh misses, so their shares, and those of the lowest frequencies, depend on the mesh. The four-phonon rates are sampled at random, so the lifetime and share of a mode that is scattered mostly that way can be far off.", "Tunnelling between branches is in the conductivity, and is left out of the shares of the heat and of the medians.", "The grains' walls are taken to scatter every phonon. The values by axis within one grain have the bulk crystal's tunnelling.", "An element's sites are numbered in the order in which the structure lists them.", "The heat capacity and the diffusivity too are the vibrations' alone.", "The supercells' electrons are smeared by 0.2 eV, which weakens any anomaly that comes from the Fermi surface.", "Wavevectors q are in the reciprocal axes of the conventional cell.", "The values leave out spin–orbit coupling."], "caution": "The crystal's structure or ground state is in some doubt; see the notes after the results.", "structure": {"cell": {"a": 13.976, "b": 6.402, "c": 6.34, "beta": 116.14}, "sites": [["Cd", "4c", 0.1145, 0, 0.841], ["Sn", "4c", 0.121, 0.4638, 0.3845], ["Sb", "2a", 0, 0.7268, 0], ["Sb", "4c", 0.2497, 0.7253, 0.758], ["P", "2b", 0, 0.2407, 0.5]], "relaxed_in": "r²SCAN+rVV10", "starting_structure": "a calculated one from the Open Quantum Materials Database"}, "values": {"conductivity_W_per_m_K": 4.4, "conductivity_by_axis_W_per_m_K": {"a": 4.3, "b": 4.5, "c": 4.3}, "isotopically_pure_conductivity_W_per_m_K": 4.4, "conductivity_in_100_nm_grains_W_per_m_K": 2.0, "conductivity_by_axis_within_one_100_nm_grain_W_per_m_K": {"a": 1.9, "b": 2.2, "c": 2.1}, "frequency_below_which_heat_is_carried_in_100_nm_grains_cm-1": {"50%": 40, "90%": 90}, "percent_of_heat_by_the_lowest_three_branches_in_100_nm_grains": 49, "lattice_thermal_diffusivity_mm2_per_s": 3.5, "isochoric_heat_capacity_MJ_per_m3_K": 1.24, "heat_carriers": {"median_free_path_nm": 160, "median_speed_km_per_s": 1.9, "median_lifetime_ps": 69, "percent_of_heat_capacity_that_carries_half_the_heat": 0.5}, "frequency_below_which_heat_is_carried_cm-1": {"50%": 24, "90%": 68}, "percent_of_heat_by_frequency_cm-1": {"0 to 10": 5, "10 to 20": 34, "20 to 30": 25, "30 to 40": 9, "40 to 50": 8, "50 to 60": 7, "60 to 70": 3, "70 to 80": 2, "80 to 90": 3, "over 90": 5}, "percent_of_heat_by_branch": {"1": 27, "2": 26, "3": 20, "4": 3, "5": 4, "6": 4, "7 to 24": 16}, "modes_that_carry_the_most_heat": [{"branch": 3, "at": "q = (0, 0, 1/11)", "equivalent_wavevectors": 2, "frequency_cm-1": 20, "speed_km_per_s": 3.6, "lifetime_ps": 210, "percent_of_heat": 3.2}, {"branch": 3, "at": "q = (1/5, 0, 0)", "equivalent_wavevectors": 2, "frequency_cm-1": 18, "speed_km_per_s": 3.4, "lifetime_ps": 230, "percent_of_heat": 3.1}, {"branch": 3, "at": "q = (1/5, 0, −1/11)", "equivalent_wavevectors": 2, "frequency_cm-1": 21, "speed_km_per_s": 3.6, "lifetime_ps": 200, "percent_of_heat": 3.1}, {"branch": 3, "at": "q = (0, 1/11, 0)", "equivalent_wavevectors": 2, "frequency_cm-1": 17, "speed_km_per_s": 3.5, "lifetime_ps": 230, "percent_of_heat": 3.0}, {"branch": 1, "at": "q = (0, 0, 1/11)", "equivalent_wavevectors": 2, "frequency_cm-1": 9, "speed_km_per_s": 2.1, "lifetime_ps": 390, "percent_of_heat": 2.1}, {"branch": 2, "at": "q = (0, 1/11, 1/11)", "equivalent_wavevectors": 4, "frequency_cm-1": 14, "speed_km_per_s": 2.1, "lifetime_ps": 220, "percent_of_heat": 2.0}, {"branch": 2, "at": "q = (1/5, 1/11, 0)", "equivalent_wavevectors": 4, "frequency_cm-1": 15, "speed_km_per_s": 2.1, "lifetime_ps": 200, "percent_of_heat": 1.7}, {"branch": 2, "at": "q = (1/5, 1/11, −1/11)", "equivalent_wavevectors": 4, "frequency_cm-1": 14, "speed_km_per_s": 2.1, "lifetime_ps": 200, "percent_of_heat": 1.7}], "heat_capacity_weighted_anharmonic_linewidth_percent_of_frequency": 1.6, "cubic_forces_at_classical_thermal_displacements_percent_of_harmonic": 19, "four_phonon_percent_of_heat_carrying_phonons_scattering": 16, "tunnelling_percent_of_conductivity": 1}, "ground_state": {"method": "r²SCAN+rVV10", "program": "dft", "energy_above_hull_meV_per_atom": 17, "magnetic_order": "none"}, "notes_on_the_results": {"notes": ["In r²SCAN+rVV10 the crystal has no gap, or one of under 0.1 eV. Heat that electrons carry, which is most of a good metal's, is left out, and so is their scattering of phonons. In our test, InAs, InSb and black phosphorus, whose calculated gaps are under 0.1 eV, came within 13% of their measured conductivities. Cu, TiC and θ-TaN came within 15% of the lattice's part in published calculations that have that scattering, but W was 4 times as high. Al was about 2 to 3.5 times as high as published even without it. TiN, HfN, TaC and NbC, which were checked for their high values, were 4 to 9 times as high as published lattice parts.", "The conductivity would be 22% higher without four-phonon scattering, and 1% lower in the relaxation-time approximation.", "Our own correction for the longest sound waves, which phono3py's mesh samples poorly, gives 15% of the conductivity.", "By the fitted force constants, the lowest optical mode at Γ is 36 cm⁻¹, with 48% of its kinetic energy on Cd, 36% on Sb (18% on Sb2 and 18% on Sb1) and 14% on Sn; and the lowest mode of the waves that double the cell, at q = (1/2, 1/2, 1/2), is 30 cm⁻¹, with 44% of its kinetic energy on Sb (32% on Sb2 and 12% on Sb1), 42% on Cd and 14% on Sn. Under 40 cm⁻¹ the fit can be off by tens of cm⁻¹, and can hide a weak instability.", "A separate calculation of its harmonic spectrum, by frozen waves, found no imaginary mode at its own wavevectors.", "The remaining notes are on the crystal's structure and ground state.", "In r²SCAN+rVV10, a gap as narrow as this crystal's is often half the real one, or less."]}, "run_times": {"this_property": ["Drawing of randomly displaced supercells: 2 s on 4 vCPUs (AMD EPYC).", "r²SCAN+rVV10 single point, 182 runs: from 12 s (24 atoms, 16 k-points) to 59 s (40 atoms, 24 k-points) on 16 vCPUs (AMD EPYC), summing to 83 min.", "phono3py and FourPhonon, phonon Boltzmann transport with three-phonon scattering and randomly sampled four-phonon processes, after a fit of force constants to given forces (8 atoms, 1,210 three-phonon q-points): 6.3 min on 16 vCPUs (Intel Xeon).", "Together these used 24 vCPU-hours."]}}